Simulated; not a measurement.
{"formula": "CaAl2", "space_group": "Fd-3m", "property": "the elastic constants, and the bulk, shear and Young's moduli", "method": {"name": "small strains, starting from the crystal as relaxed in AM05", "program": "VASP 6.6.1", "run_in": "AM05", "as_run": ["VASP strained the relaxed crystal, in AM05."], "in_general": "The cell is strained slightly along each independent direction, its atoms are relaxed, and the elastic constants are read from the stresses, in the ground state's own method and magnetic order. The moduli are Hill's means for a dense polycrystal at 0 K. They say how a perfect crystal gives at first, and nothing of when it yields or breaks. Our DFT code, VASP or ABINIT gives the forces and stresses, and our own scripts fit the constants to them. Outside our DFT code they also relax the atoms, and they correct VASP's stress for its cutoff."}, "notes": ["VASP strained the relaxed crystal, in AM05."], "structure": {"origin_choice": 2, "cell": {"a": 7.933}, "sites": [["Ca", "8a", 0.125, 0.125, 0.125], ["Al", "16d", 0.5, 0.5, 0.5]], "relaxed_in": "AM05", "starting_structure": "a measured one from the Crystallography Open Database"}, "values": {"bulk_modulus_in_GPa": 61, "shear_modulus_in_GPa": 45, "Young's_modulus_in_GPa": 109}, "notes_on_the_results": {"notes": ["Elastic constants in GPa (atoms relaxed under strains of about 2%): C₁₁ = 122, C₁₂ = 30.6, C₄₄ = 45.0.", "A polycrystal, by Hill's mean: bulk modulus 61.0 GPa, shear modulus 45.3 GPa, Young's modulus 109 GPa, Poisson's ratio 0.20."]}, "run_times": {"this_calculation": ["The learned potential PET-OMat, finite-difference Hessian to precondition DFT's relaxation, 2 runs (6 atoms): 9 s each on 4 vCPUs (AMD EPYC).", "VASP, AM05 relaxation in a fixed cell for the elastic constants, 2 runs (6 atoms, 12×12×12 k-mesh, 2 steps): 90 s to 2.1 min each on 16 vCPUs (AMD EPYC).", "Together these used 59 vCPU-minutes."]}}